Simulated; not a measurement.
{"formula": "In2SnI2Br2", "space_group": "C2/m", "property": "band gap", "method": {"name": "HSE06, without phonons or spin–orbit coupling, but for the values that name the coupling", "program": "dft", "known_error": "In our tests on 31 oxides and halides of Zn, Cd, Ga, In, Ge, Sn or Sb, HSE06's gap was nearly always narrower than the measured one, by 0.55 eV on average."}, "notes": ["HSE06's band edges were sought on its k-mesh, at points where the ground state's bands lie at or near their edges, and where its own levels pointed to a narrower gap. So a place that symmetry doesn't fix is usually taken from those bands, and is only rough.", "The change that spin–orbit coupling makes to the gap is from HSE06 made self-consistent with it.", "Coordinates of k are in the reciprocal axes of the conventional cell."], "values": {"band_gap_eV": 1.69, "gap_type": "indirect", "valence_top_at": "near k = (1, 0.42, 0)", "conduction_bottom_at": "Γ", "least_direct_gap_eV": 1.75, "least_direct_gap_at": "near k = (0.24, 0.01, 0.19)", "band_gap_with_spin_orbit_eV": 1.63, "least_direct_gap_with_spin_orbit_eV": 1.67}, "structure": {"cell": {"a": 15.899, "b": 4.407, "c": 7.87, "beta": 112.32}, "sites": [["In", "4i", 0.1297, 0, 0.5708], ["Sn", "2a", 0, 0, 0], ["I", "4i", 0.2114, 0, 0.2272], ["Br", "4i", 0.4825, 0, 0.2396]], "relaxed_in": "r²SCAN+rVV10", "starting_structure": "a calculated one from the Alexandria database"}, "ground_state": {"method": "r²SCAN+rVV10", "program": "dft", "energy_above_hull_meV_per_atom": 48, "band_gap_eV": 1.38, "band_gap_with_spin_orbit_eV": 1.34, "magnetic_order": "none"}, "run_times": {"this_property": ["HSE06 single point with band energies, 2 runs (7 atoms): 15 s (16 k-points, bands at 2 k-points) and 29 s (72 k-points, bands at 6 k-points) on 16 vCPUs.", "HSE06+SOC single point with band energies (7 atoms, 16 k-points, bands at 2 k-points): 95 s on 16 vCPUs (Intel Xeon).", "Together these used 37 vCPU-minutes."]}}